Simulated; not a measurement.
{"formula": "FeInO3", "space_group": "P6_3/mmc", "property": "surface energy and band edges", "of": {"face": "(1 0 -1 1)", "termination": "half a plane of O, with half a plane of FeO at 0.47 Å, half a plane of In at 0.70 Å, half a plane of FeO at 0.93 Å, half a plane of O at 1.40 Å and In at 2.11 Å beneath it as cut"}, "method": {"name": "r²SCAN+U (U = 2.5 eV on Fe) on a slab", "program": "dft", "known_error": "Magnets with a gap are untested, and on ten faces of other crystals ionisation energies were on average 0.8 eV too low in r²SCAN and 0.4 eV off in HSE06, and up to 1.7 and 1.1 too low. No slab in those tests had a U."}, "notes": ["The slab was started in the crystal's magnetic order, and no other was tried at the face.", "The band edges are the crystal's own, and leave out the face's states in the gap.", "The moments are sizes, for each element's outermost atoms, however deep those lie. Each is within a sphere whose radius is about 0.4 of its atom's shortest bond, so a change in that bond at the face changes the value by that alone.", "The cut isn't flat, but goes round some atoms.", "The cut breaks 11.9 In–O (2.19 to 2.20 Å) and 4.8 Fe–O (1.94 Å) bonds per nm², for the two new faces together.", "With a U, the d or f electrons at a face may have several states, and no other was sought.", "The slab is bare and stoichiometric. A learned potential (PET-OMat) chose its cut and starting positions, from which r²SCAN+U relaxed it, with its middle held. A reconstruction may have been missed.", "The remaining notes are on the crystal's structure and ground state.", "In our tests on oxides, the gap in r²SCAN with a U missed measured ones by 0.5 eV on average, and was about as often too wide as too narrow.", "r²SCAN+U can choose the wrong magnetic order, or give one to a crystal that really has none."], "caution": "The crystal's structure or ground state is in some doubt; see the notes after the results.", "values": {"surface_energy_J_per_m2": 1.54, "ionisation_energy_eV": 6.3, "electron_affinity_eV": 4.26, "gap_at_face_eV": 0.66, "filled_surface_states_above_valence_top_eV": 0.54, "empty_surface_states_below_conduction_bottom_eV": 0.83, "tensile_surface_stress_averaged_over_directions_N_per_m": 1.0, "outer_atoms_move_out_from_slab_middle_A": {"O": {"least": -0.21, "greatest": 0.01}}, "moment_within_spheres_of_topmost_atoms_μB": {"Fe": 3.71}, "their_moment_within_spheres_in_the_crystal_μB": {"Fe": 3.84}}, "structure": {"cell": {"a": 3.342, "c": 12.221}, "sites": [["Fe", "2c", "1/3", "2/3", 0.25], ["In", "2a", 0, 0, 0], ["O", "2b", 0, 0, 0.25], ["O", "4f", "1/3", "2/3", 0.0856]], "relaxed_in": "r²SCAN+U (U = 2.5 eV on Fe)", "starting_structure": "a measured one from the Crystallography Open Database", "slab": {"atoms": 240, "thickness_A": 16.9, "surface_cell": {"a": 6.68, "b": 25.12, "gamma": 90.0}}}, "ground_state": {"method": "r²SCAN+U", "program": "dft", "energy_above_hull_meV_per_atom": 11, "magnetic_order": "antiferromagnetic"}, "notes_on_the_results": {"notes": ["A calculation of the band edges in HSE06 failed.", "Another cut of this face gives 1.48 J/m².", "The remaining notes are on the crystal's structure and ground state.", "A non-collinear magnetic order, of which none was calculated, is likely to be lower.", "In its magnetic order, a distortion shifts atoms by up to 0.02 Å, which is averaged out in the structure that is given."]}, "run_times": {"this_property": ["The learned potential PET-OMat, first guess at the structure, which DFT may not use (40 atoms): 9 s on 4 vCPUs (AMD EPYC).", "The learned potential PET-OMat, screening and relaxations of candidate slabs, 5 runs: from 10 s (at most 96 atoms) to 9.1 min (at most 200 atoms, 5 faces) on 16 vCPUs (AMD EPYC), summing to 18 min.", "r²SCAN+U relaxation in a fixed cell (80 atoms, 6 k-points, spin-polarised, cell with vacuum, 6 steps): 95 s on 16 vCPUs (Intel Xeon).", "r²SCAN+U single point (80 atoms, 6 k-points, spin-polarised, cell with vacuum): 3.5 min on 4 vCPUs (Intel Xeon Platinum 8259CL).", "r²SCAN+U single point (40 atoms, 30 k-points, spin-polarised): 17 s on 16 vCPUs (AMD EPYC).", "r²SCAN+U relaxation in a fixed cell, 5 runs (spin-polarised, cell with vacuum): from 3.3 min (120 atoms, 6 k-points, 7 steps) to 19 min (240 atoms, 4 k-points, 9 steps) on 16 vCPUs, summing to 34 min.", "r²SCAN+U single point, 10 runs (spin-polarised): from 16 s (80 atoms, 2 k-points, cell with vacuum) to 14 min (240 atoms, 10 k-points, cell with vacuum) on 16 vCPUs, summing to 32 min.", "r²SCAN+U single point with band energies, 4 runs (spin-polarised): from 9 s (40 atoms, 18 k-points, bands at 1 k-point) to 16 min (240 atoms, 10 k-points, bands at 11 k-points, cell with vacuum) on 16 vCPUs (AMD EPYC), summing to 25 min.", "HSE06 single point, 3 runs (spin-polarised): from 41 s (40 atoms, 18 k-points) to 12 min (160 atoms, 2 k-points, cell with vacuum) on 16 vCPUs (AMD EPYC), summing to 15 min.", "r²SCAN+U single point, with its SCF unconverged (80 atoms, 12 k-points, spin-polarised, cell with vacuum): 26 min on 16 vCPUs (AMD EPYC).", "r²SCAN+U single point, unfinished (80 atoms, 12 k-points, spin-polarised, cell with vacuum): 8.3 h on 32 vCPUs (Intel Xeon).", "HSE06 single point, out of memory (160 atoms, 3 k-points, spin-polarised, cell with vacuum): 56 s on 16 vCPUs (AMD EPYC).", "Together these used 308 vCPU-hours.", "These runs were for 4 cuts of its faces together."]}}